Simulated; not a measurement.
{"formula": "C7H6F2", "space_group": "P2_1/c", "property": "spin–orbit splittings at the band edges", "method": {"name": "r²SCAN with spin–orbit coupling", "program": "dft", "known_error": "In our tests on 11 semiconductors with no atom heavier than tellurium, r²SCAN's split-off energies were typically 5% under the measured ones (in Carrier and Wei, arXiv:cond-mat/0403409), while its gaps are usually too narrow, and its spin splittings have had only one test against measurement (Sakano et al., arXiv:1205.3005)."}, "notes": ["The bands, and so the gap, were made self-consistent with spin–orbit coupling, with no atom moved.", "The crystal has an inversion, which with time reversal keeps every level twofold, so no band's spins are split.", "Coordinates of k are in the reciprocal axes of the conventional cell.", "The remaining notes are on the crystal's structure and ground state.", "In a crystal of molecules, the gap in r²SCAN+rVV10 was typically 35 to 45% narrower than by G₀W₀ in our tests."], "values": {"r²SCAN_gap_without_the_coupling_eV": 4.56, "r²SCAN_gap_with_the_coupling_eV": 4.56, "valence_top_at": "near k = (0.37, 0, −0.08)", "conduction_bottom_at": "Γ", "valence_spin_splitting_meV": 0, "valence_spin_splitting_coefficient_α_eV_Å": 0, "conduction_spin_splitting_meV": 0, "conduction_spin_splitting_coefficient_α_eV_Å": 0}, "structure": {"cell": {"a": 5.809, "b": 7.63, "c": 13.051, "beta": 102.72}, "sites": [["C", "4e", -0.0131, 0.0876, 0.1374], ["C", "4e", -0.0003, 0.0433, 0.2422], ["C", "4e", 0.1767, 0.1693, 0.1085], ["C", "4e", 0.1993, 0.084, 0.3184], ["C", "4e", 0.379, 0.2085, 0.1844], ["C", "4e", 0.3888, 0.168, 0.2892], ["C", "4e", 0.4033, 0.7236, 0.1284], ["H", "4e", 0.1468, 0.023, 0.7356], ["H", "4e", 0.1717, 0.5583, 0.4211], ["H", "4e", 0.1683, 0.2038, 0.0273], ["H", "4e", 0.2086, 0.0509, 0.4], ["H", "4e", 0.2683, 0.7065, 0.6588], ["H", "4e", 0.4731, 0.7265, 0.8377], ["F", "4e", 0.2971, 0.5828, 0.0706], ["F", "4e", 0.4764, 0.669, 0.5567]], "relaxed_in": "r²SCAN+rVV10", "starting_structure": "a measured one from the Crystallography Open Database"}, "ground_state": {"method": "r²SCAN+rVV10", "program": "dft", "energy_above_hull_meV_per_atom": 193, "magnetic_order": "none"}, "notes_on_the_results": {"notes": ["Without the coupling, neither edge is a threefold level that lies clear of the other bands, so no split-off energy is given.", "The remaining notes are on the crystal's structure and ground state.", "Its volume ends 7% smaller than in the measured structure from which it began. The calculation leaves out thermal and zero-point expansion."]}, "run_times": {"this_property": ["r²SCAN single point, 2 runs (60 atoms): 7 s (24 k-points) and 8 s (72 k-points) on 16 vCPUs (AMD EPYC).", "r²SCAN single point with band energies, 3 runs (60 atoms, 24 k-points): from 10 s (bands at 10 k-points) to 15 s (bands at 57 k-points) on 16 vCPUs (AMD EPYC), summing to 36 s.", "r²SCAN+SOC single point with band energies (60 atoms, 24 k-points, with a search for the band edges over many further k-points): 22 s on 16 vCPUs (AMD EPYC).", "Together these used 19 vCPU-minutes."]}}